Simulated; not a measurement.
{"material": "amorphous La₆₄Hf₃₀Zr₆ oxide", "nominal_atomic_percent": {"Hf": 11.19, "La": 23.88, "O": 62.69, "Zr": 2.24}, "how_its_cells_were_made": "The learned potential PET-MAD-S 1.6 cooled 6 melts of about 100 atoms (starting temperature 4200 to 4500 K) at 93 to 99 K/ps, with its pressure corrected to DFT's, to 45% of their starting temperature, and then to 300 K in a few ps. VASP, in r²SCAN+rVV10 without spin, then relaxed each glass's atoms and volume at 0 K. Springs kept the hot anions from pairing. So fast a quench leaves more disorder than a real glass has, and the composition may really crystallise or unmix.", "cell": "Number 5 of 6. One cell's values scatter about the glass's.", "atoms_in_the_cell": {"Hf": 11, "La": 24, "O": 62, "Zr": 2}, "structure": {"method": "A learned potential's quench, last relaxed in r²SCAN+rVV10 by our DFT code.", "cubic_cell_side_angstrom": 11.557, "positions_angstrom": {"Hf": [[0.22, 2.46, 6.68], [8.59, 9.89, 4.67], [5.96, 10.87, 9.7], [2.8, 9.46, 10.12], [6.09, 9.75, 6.74], [2.05, 3.76, 3.35], [8.15, 4.58, 3.27], [3.22, 9.3, 7.04], [5.5, 10.35, 3.71], [10.53, 4.43, 8.8], [0.33, 5.84, 2.22]], "La": [[5.2, 4.7, 1.82], [1.74, 6.24, 7.38], [9.19, 10.96, 10.89], [1.83, 4.64, 10.92], [0.82, 10.14, 1.33], [11.09, 1.25, 3.44], [11.44, 10.32, 7.46], [1.01, 8.58, 4.54], [3.91, 2.68, 8.55], [8.59, 0.87, 7.2], [2.85, 0.6, 4.84], [0.91, 1.06, 10.12], [6.87, 2.49, 10.64], [7.38, 1.27, 2.58], [10.0, 3.16, 0.63], [8.72, 8.02, 7.74], [3.84, 1.1, 0.91], [4.87, 6.56, 9.15], [7.75, 5.92, 10.95], [10.43, 5.95, 5.42], [7.44, 4.45, 7.41], [5.84, 8.67, 1.0], [5.26, 6.88, 4.94], [9.34, 7.93, 2.12]], "O": [[8.89, 4.06, 9.93], [3.94, 4.21, 3.85], [6.82, 2.37, 6.45], [9.25, 11.46, 3.6], [7.32, 9.62, 3.0], [1.07, 2.69, 4.85], [6.94, 11.01, 5.34], [7.54, 0.68, 9.28], [2.81, 7.67, 5.79], [5.46, 4.81, 6.16], [4.63, 10.54, 8.04], [5.04, 8.05, 7.09], [1.92, 10.43, 8.68], [9.94, 8.42, 4.35], [4.94, 10.83, 1.88], [10.89, 0.84, 5.94], [5.6, 2.53, 1.05], [2.39, 11.01, 11.36], [11.23, 0.58, 0.65], [2.31, 5.2, 1.7], [9.28, 10.17, 6.56], [4.39, 10.14, 5.45], [8.41, 4.94, 5.22], [7.85, 4.34, 1.12], [0.27, 3.71, 2.08], [7.26, 8.38, 5.69], [7.12, 6.61, 8.76], [0.27, 6.03, 9.44], [9.91, 5.74, 2.99], [0.01, 7.79, 6.59], [9.91, 2.86, 7.58], [11.55, 3.34, 10.27], [10.49, 0.19, 9.07], [9.5, 5.79, 7.71], [1.03, 10.87, 3.46], [9.21, 2.76, 2.98], [0.25, 4.49, 7.03], [10.75, 6.16, 0.42], [10.31, 8.73, 9.28], [2.84, 7.97, 8.63], [3.06, 4.94, 8.93], [7.2, 9.8, 8.39], [5.82, 4.02, 9.2], [4.81, 8.49, 3.27], [1.53, 1.83, 7.94], [8.46, 1.4, 0.51], [7.93, 7.9, 0.38], [4.75, 9.18, 10.45], [3.79, 2.22, 6.21], [6.58, 3.3, 3.52], [2.46, 1.93, 2.69], [1.54, 8.3, 11.15], [0.43, 7.85, 2.37], [4.97, 1.02, 10.13], [6.93, 10.51, 11.38], [2.71, 2.58, 10.75], [0.94, 5.57, 4.14], [5.05, 0.96, 3.99], [6.71, 6.05, 3.03], [5.43, 6.28, 11.49], [10.49, 9.15, 0.41], [1.79, 10.28, 6.02]], "Zr": [[5.35, 2.96, 5.17], [11.27, 7.67, 10.66]]}}, "density": {"method": "The volume that VASP's r²SCAN+rVV10 gave after the learned potential's quench.", "known_error": "It was 4% from the measured density (root mean square) in 45 oxide glasses and dense films.", "g_per_cm3": 6.96}, "thermal_conductivity": {"method": "Calculated by the harmonic theory of Allen and Feldman, in r²SCAN+rVV10 without spin, by our plane-wave PAW DFT code. That relaxed the cell's atoms again at its volume, to 0.003 eV/Å, and found its force constants by perturbation theory, at 500 eV and Γ. They were interpolated to 4×4×4 wavevectors, with the long-ranged forces of the Born charges. A mode's diffusivity sums its couplings to the others by the heat flux, and we gave that sum's delta function a Gaussian's standard deviation of 0.9 meV, which is four spacings of the lower half of the modes. The modes have Bose–Einstein statistics, and the structure is frozen at every temperature. Anharmonicity, the long free paths of sound waves, any electrons' heat and a film's interfaces are left out.", "known_error": "It usually reads low, and it failed its check on films. For about 55 bulk oxide glasses at room temperature, it gave a median 0.8 of the measured value, and 0.65 to 1.1 for eight in ten. About a quarter of those were measured as diffusivities, which we multiplied by our own heat capacities. For 19 oxide and nitride films the median was 0.8 too, but that range was 0.5 to 1.6, and it predicted the changes between one laboratory's films no better than assuming none. In–Zn and In–Ga–Zn oxides read 0.45 to 0.75, and no oxide of Hf or Zr could be checked. Other temperatures are nearly unchecked, and the cold values can be much lower still, as Si₃N₄'s was at 100 K.", "cautions": ["Some of these results are doubtful; see the notes after them."], "at_300_k_w_per_m_k": 0.702, "along_x_y_and_z_at_300_k_w_per_m_k": [0.704, 0.673, 0.73], "by_temperature_w_per_m_k": {"100 K": 0.395, "150 K": 0.521, "200 K": 0.607, "250 K": 0.664, "300 K": 0.702, "400 K": 0.747, "500 K": 0.771, "600 K": 0.785}, "notes_on_the_results": {"cautions": ["In this cell, the Bragg reflections are near or over our limit for a glass, so there may be some crystalline order."]}}, "dielectric_response": {"method": "Perturbation theory in r²SCAN+rVV10 by our DFT code, on a shifted 2×2×2 mesh, with the ions' part from the harmonic modes at Γ. One soft mode can dominate that part in a cell.", "known_error": "These weren't themselves checked against measurements. In 356 oxide cells both constants were a median 2% above those of a method in VASP, whose static constant erred by about 25% against measured oxides. That one was 1.6 to 1.8 times too high for five of nine films with much La or Zr, and only 0.4 to 0.6 of the four highest measured constants, those of Nb₂O₅, SrTa₂O₆, LaLuO₃ and a bismuth borate.", "electronic_dielectric_constant": 4.22, "static_dielectric_constant": 24.1, "mean_born_charges_e": {"Hf": 4.69, "La": 4.12, "O": -2.59, "Zr": 4.92}}, "run_times": ["r²SCAN+rVV10 relaxation, perturbation theory with a field and Allen–Feldman sums in our DFT code (99 atoms): 929 s on 16 vCPUs (AMD EPYC)."]}